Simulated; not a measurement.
{"formula": "Sr2AlO3F", "space_group": "P4/nmm", "property": "refractive index and optical absorption", "method": {"name": "r²SCAN by independent particles, moved to HSE06's gap, without excitons, local fields, phonons or spin–orbit coupling", "program": "dft", "known_error": "In our tests on 54 crystals with direct gaps over 1.2 eV, it missed the refractive index measured below the gap by 3% on average, while Abbe numbers were about a quarter too high, and absorption near the edge was often only half the measured."}, "notes": ["The remaining notes are on the crystal's structure and ground state.", "The gap in r²SCAN is typically 20 to 30% too narrow, by our tests."], "structure": {"origin_choice": 2, "cell": {"a": 3.725, "c": 13.21}, "sites": [["Sr", "2c", 0.25, 0.25, 0.1018], ["Sr", "2c", 0.25, 0.25, 0.3765], ["Al", "2c", 0.25, 0.25, 0.7743], ["O", "2c", 0.25, 0.25, 0.9117], ["O", "4f", 0.75, 0.25, 0.2513], ["F", "2c", 0.25, 0.25, 0.5686]], "relaxed_in": "r²SCAN", "starting_structure": "a calculated one, made by putting other elements into a structure from the Materials Project or the Crystallography Open Database and relaxing it with the learned potential PET-OMat"}, "values": {"refractive_index_at_long_wavelengths": 1.73, "electronic_permittivity": 3.0, "refractive_index_at_589_nm": 1.75, "refractive_index_at_589_nm_by_polarisation": {"across c": 1.74, "along c": 1.76}, "birefringence_at_long_wavelengths": 0.018, "birefringence_at_589_nm": 0.019, "abbe_number": 60, "onset_of_direct_absorption_at_1_per_μm_eV": 5.99, "onset_above_band_gap_eV": 0.92, "onset_of_direct_absorption_at_10_per_μm_eV": 6.95, "direct_absorption_at_589_nm_per_μm": 0, "efficiency_of_an_ideal_solar_cell_0.5_μm_thick_by_direct_absorption_percent": 0.0}, "ground_state": {"method": "r²SCAN", "program": "dft", "energy_above_hull_meV_per_atom": 17, "magnetic_order": "none"}, "notes_on_the_results": {"notes": ["Every transition is moved up by 0.99 eV, which makes the least direct gap 5.92 eV, as in HSE06. The band gap in HSE06 is 5.07 eV, and without phonons nothing is absorbed between the two.", "The transition across r²SCAN's least direct gap, at Γ, is forbidden or nearly so: its Kane energy 2|p|²/m is under 0.01 eV. The first transition at that point whose mean Kane energy is 1 eV or more lies 0.04 eV higher.", "Some polarisation reaches 1 per μm at 5.97 eV, and at 6.64 eV all of them do, a spread of 0.67 eV. By axis, it is first reached at 5.97 eV across c and 6.64 eV along c.", "Up to 13 eV, the mean ε₂, smoothed, has peaks of 3.7 at 10.1 eV and 3.7 at 11.1 eV.", "The onsets share the error of HSE06's gap. In our tests on crystals other than halides to which it gave 4 to 6 eV, HSE06 missed 14 measured band gaps by 0.4 eV on average, nearly always too narrow, and 28 edges of absorption by as much, either way."]}, "run_times": {"this_property": ["HSE06 single point with band energies (14 atoms, 36 k-points, bands at 2 k-points): 13 s on 16 vCPUs (AMD EPYC).", "r²SCAN single point with independent-particle optics, 2 runs (14 atoms, 128 k-points): 13 s (1 k-point for the optics, 47 empty bands) and 1.9 min (61 empty bands) on 4 vCPUs (AMD EPYC).", "Together these used 12 vCPU-minutes."]}}